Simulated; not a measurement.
{"formula": "ThPu2Se3", "space_group": "C2/m", "property": "relaxed structure and formation energy", "method": {"name": "r²SCAN+rVV10", "program": "dft", "known_error": "On compounds of Pa to Cm in our tests, with or without rVV10, it missed over 50 measured formation enthalpies by 0.07 to 0.08 eV per atom and 147 volumes by 2.2% on average."}, "notes": ["A learned potential took the relaxation's first steps, and DFT finished it. No distortion of lower symmetry was looked for, except any that an order of spins or orbitals brings, so the crystal may be unstable against one.", "The values with spin–orbit coupling rest on a further run, with no atom moved and the spins started along c. All the others leave it out. With Pa to Cm we haven't tested the coupling's effect on the formation energy against measurement, and it can differ much between functionals and between programs.", "The hull is built from a list of measured and predicted phases of these elements, in the same method. Most of those were relaxed by a learned potential and then loosely by DFT, which in a few left the potential's cell as it was.", "In our tests the cohesive energies of Th to Cm missed by up to 1 eV per atom.", "The density takes Pu's mass number as 244.", "The states at the Fermi level are averaged over about 0.1 eV.", "A label such as Se1 counts that element's sites, in the structure's order.", "A partly filled 5f shell has several states in r²SCAN, and a calculation can end in one that is up to 0.1 eV per atom above the lowest, with another gap and another ranking of the magnetic orders. In our tests, r²SCAN's volumes for metals with moments on plutonium ran from 6% too small to 10% too large. An order of the 5f electrons can distort a crystal far more here than it really does: in our tests it strained a cubic one by 3.5%.", "The moments on plutonium are the spins alone, without the orbital moment, which opposes the spin and is usually as large or larger. The real moments on plutonium, and their order, may be quite different, and in many such metals they vanish. With five 5f electrons plutonium's real moment is about 1 μB at most, and with six it is zero, so a larger spin here doesn't mean a larger real moment.", "Thorium and plutonium have no stable isotopes, so this crystal is radioactive.", "DFT can miss strong correlation in the 5f bands of plutonium, so the real states at the Fermi level may be quite different.", "r²SCAN+rVV10 can give a metal moments that are too large, or that the real one lacks, and can choose the wrong order."], "caution": "Some of these results are doubtful; see the notes after them.", "structure": {"cell": {"a": 7.405, "b": 4.062, "c": 10.107, "beta": 92.01}, "sites": [["Th", "2a", 0, 0, 0], ["Pu", "4i", 0.3327, 0, 0.6638], ["Se", "2c", 0, 0, 0.5], ["Se", "4i", 0.333, 0, 0.1723]], "relaxed_in": "r²SCAN+rVV10", "before_relaxation": {"source": "a guess, made by putting other elements into another crystal's structure, and relaxing or resizing it with learned potentials", "space_group": "P-3m1", "cell": {"a": 4.137, "c": 10.337}, "sites": [["Th", "1a", 0, 0, 0], ["Pu", "2d", "1/3", "2/3", 0.3317], ["Se", "1b", 0, 0, 0.5], ["Se", "2d", "1/3", "2/3", 0.8275]]}}, "values": {"formation_energy_eV_per_atom": -1.853, "energy_above_hull_meV_per_atom": 10, "cohesive_energy_eV_per_atom": 5.5, "band_gap_eV": 0.0, "states_at_fermi_level_per_eV_per_atom": 0.62, "unenhanced_sommerfeld_coefficient_mJ_per_K2_per_mol_of_atoms": 1.46, "density_g_per_cm3": 10.46, "volume_Å3_per_atom": 25.32, "magnetic_order": "antiferromagnetic", "kind_of_order_is_decided_in_this_method": true, "net_moment_μB_per_formula_unit": 0.0, "formation_energy_with_spin_orbit_eV_per_atom": -1.811, "band_gap_with_spin_orbit_eV": 0.0, "states_at_fermi_level_with_spin_orbit_per_eV_per_atom": 0.54, "dimensions_of_bonding": 3, "is_polar": false, "nearest_neighbours_Å": {"Pu–Se": 2.92, "Th–Se": 2.97}, "neighbours": {"Th": "6 Se at 2.97 Å [ThSe₆ octahedron, angles 86 to 94°]", "Pu": "6 Se (5 at 2.92 and 1 at 2.93 Å) [PuSe₆ octahedron]", "Se1": "6 Pu at 2.92 Å", "Se2": "3 Pu (2 at 2.92 and 1 at 2.93 Å) and 3 Th at 2.97 Å"}, "lowest_mixture_of_other_formulas": [{"formula": "ThPu5Se6", "space_group": "C2/m", "share_of_atoms": 0.8, "formation_energy_eV_per_atom": -1.892, "structure_is_from": "Alexandria"}, {"formula": "ThSe", "space_group": "P4/nmm", "share_of_atoms": 0.2, "formation_energy_eV_per_atom": -1.748, "structure_is_from": "our own calculations"}], "energy_above_that_mixture_meV_per_atom": 10}, "notes_on_the_results": {"notes": ["The crystal's relaxation began in space group P-3m1 with 6 atoms in the primitive cell, and didn't keep that symmetry.", "Through its 6 Se, Th shares edges with 6 Th and 6 Pu, and corners with 6 Pu. Through its 6 Se, Pu shares edges with 3 Th and 9 Pu, and corners with 3 Th and 3 Pu (Pu–Se–Pu 180°).", "The formation energy is relative to fcc Th, distorted δ-Pu (not its usual form, antiferromagnetic in r²SCAN+rVV10, unlike the real metal) and trigonal Se.", "Another structure of this formula, one built by analogy with a form of Ce₂ThS₃, in space group P-3m1, lies 4 meV per atom below the crystal, which counts as a tie, and has nearly the same volume.", "The pattern of the opposed spins is in doubt, since the order that was lowest in rougher runs seems to lack a change of structure by which the ground state gained."]}, "run_times": {"relaxation_and_ground_state": ["The learned potential PET-OMat, first guess at the structure, which DFT may not use (6 atoms): 8 s on 4 vCPUs (AMD EPYC).", "r²SCAN+rVV10 single point, 9 runs (6 atoms, spin-polarised): from 17 s to 1.7 min (both of those: 72 k-points, light settings) on 4 vCPUs (Intel Xeon), summing to 7.0 min.", "r²SCAN+rVV10 single point, 16 runs (spin-polarised): from 21 s to 6.0 min (both of those: 12 atoms, 144 k-points, light settings) on 16 vCPUs (Intel Xeon), summing to 26 min.", "r²SCAN+rVV10 relaxation, 7 runs (spin-polarised): from 55 s (6 atoms, 243 k-points, 6 steps) to 8.3 min (12 atoms, 288 k-points, 5 steps) on 16 vCPUs (Intel Xeon), summing to 25 min.", "r²SCAN+rVV10 single point with band energies (12 atoms, 288 k-points, bands at 232 k-points, spin-polarised): 2.1 min on 16 vCPUs (Intel Xeon).", "r²SCAN+rVV10 single point with density of states (12 atoms, 72 k-points, 576-point k-mesh for the density of states, spin-polarised): 61 s on 16 vCPUs (Intel Xeon).", "r²SCAN+rVV10+SOC single point with density of states (12 atoms, 72 k-points, 576-point k-mesh for the density of states): 14 min on 16 vCPUs (Intel Xeon).", "Together these used 19 vCPU-hours."]}}